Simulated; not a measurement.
{"formula": "MgCr3O9", "space_group": "Cc", "property": "surface energy and band edges", "of": {"face": "(1 0 -1)", "terminations": ["O, with CrO at 1.19 Å beneath it as cut", "O, with O at 0.68 Å beneath it as cut"]}, "method": {"name": "r²SCAN+U (U = 1 eV on Cr) on a slab", "program": "dft"}, "notes": ["The cut isn't flat, but goes round some atoms.", "The cut breaks 5.1 Mg–O (2.06 Å) and 2.5 Cr–O (1.82 Å) bonds per nm², for the two new faces together.", "The slab's two sides differ, so its energy and stress are their means, and any pair of numbers is in the order of the terminations.", "The slab is bare and stoichiometric. A learned potential (PET-OMat) chose its cut and starting positions, from which r²SCAN+U relaxed it, with its middle held.", "The remaining notes are on the crystal's structure and ground state.", "r²SCAN+U can choose the wrong magnetic order, or give one to a crystal that really has none."], "caution": "Some of these results are doubtful; see the notes after them.", "structure": {"cell": {"a": 14.083, "b": 6.936, "c": 10.163, "beta": 126.91}, "sites": [["Mg", "4a", 0, 0.2337, 0], ["Cr", "4a", 0.1297, 0.4167, 0.8209], ["Cr", "4a", 0.2606, 0.0494, 0.7687], ["Cr", "4a", 0.3686, 0.3981, 0.6799], ["O", "4a", 0.0296, 0.342, 0.8394], ["O", "4a", 0.0873, 0.4638, 0.1574], ["O", "4a", 0.1438, 0.0447, 0.1061], ["O", "4a", 0.2301, 0.4429, 0.4925], ["O", "4a", 0.2238, 0.2151, 0.8529], ["O", "4a", 0.3397, 0.1154, 0.4012], ["O", "4a", 0.3443, 0.1567, 0.7219], ["O", "4a", 0.3878, 0.4639, 0.3212], ["O", "4a", 0.4733, 0.3916, 0.659]], "relaxed_in": "r²SCAN+U (U = 1 eV on Cr)", "starting_structure": "a calculated one from the Alexandria database", "slab": {"atoms": 78, "thickness_A": 15.1, "surface_cell": {"a": 6.94, "b": 11.39, "gamma": 90.0}}}, "values": {"mean_surface_energy_J_per_m2": null, "ionisation_energy_eV": null, "electron_affinity_eV": null}, "ground_state": {"method": "r²SCAN+U", "program": "dft", "energy_above_hull_meV_per_atom": 113, "magnetic_order": "antiferromagnetic"}, "notes_on_the_results": {"notes": ["Those differ slightly, which adds to the error of any difference between the runs, and can by itself fail a check.", "More than 3.5 Å below the face, neighbouring atoms move 0.6 Å against each other as the slab relaxes, so it may no longer be a piece of this crystal. So its figures are unreliable, and none is given as a value.", "In the slab, the orbitals that have a U started from the crystal's own filling. The free atoms were slightly shaken. Some or all of the outer Cr ions ended in another filling than the crystal's. The outer ions' other fillings weren't searched, and one may lie lower.", "The remaining notes are on the crystal's structure and ground state.", "In our tests on oxides of tetravalent or pentavalent Cr, so narrow a gap in r²SCAN with a U was typically a quarter of HSE06's. So it may be several times too narrow, though the only one that we could set against measurement was too wide."], "on_the_method": {"known_error": "None applies, since it gives no value."}}, "run_times": {"this_property": ["The learned potential PET-OMat, first guess at the structure, which DFT may not use (26 atoms): 19 s on 4 vCPUs (Intel Xeon).", "The learned potential PET-OMat, screening and relaxations of candidate slabs, 5 runs: from 2.8 min (at most 96 atoms, 1 face) to 11 min (at most 96 atoms, 12 faces) on 16 vCPUs, summing to 26 min.", "r²SCAN+U single point, 11 runs (spin-polarised): from 28 s (26 atoms, 108 k-points) to 13 min (130 atoms, 12 k-points, cell with vacuum) on 16 vCPUs, summing to 38 min.", "r²SCAN+U relaxation in a fixed cell, 5 runs (spin-polarised): from 1.7 min (26 atoms, 108 k-points, 8 steps) to 17 min (130 atoms, 6 k-points, cell with vacuum, 10 steps) on 16 vCPUs, summing to 28 min.", "r²SCAN+U single point, 4 runs (130 atoms, spin-polarised, cell with vacuum): from 2.6 h to 3.7 h (both of those: 12 k-points) on 32 vCPUs, summing to 13 h.", "r²SCAN+U single point, out of memory (130 atoms, 35 k-points, spin-polarised, cell with vacuum): 24 s on 32 vCPUs (Intel Xeon).", "r²SCAN+U single point with band energies, 3 runs (spin-polarised): from 9 s (26 atoms, 18 k-points, bands at 1 k-point) to 15 min (130 atoms, 12 k-points, bands at 17 k-points, cell with vacuum) on 16 vCPUs, summing to 16 min.", "HSE06 single point (26 atoms, 18 k-points, spin-polarised): 64 s on 16 vCPUs (Intel Xeon).", "HSE06 single point (78 atoms, 6 k-points, spin-polarised, cell with vacuum): 5.8 h on 32 vCPUs (Intel Xeon).", "r²SCAN+U single point, with its SCF unconverged (130 atoms, 12 k-points, spin-polarised, cell with vacuum): 2.4 h on 32 vCPUs (Intel Xeon).", "Together these used 704 vCPU-hours.", "These runs were for 5 cuts of its faces together."]}}